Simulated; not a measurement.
{"material": "amorphous Ti₄₄Si₃₃Ta₂₃ oxide", "family": "optical oxide films and glasses", "design": {"base": "Ti", "second": "Si", "second_percent": 33, "third": "Ta", "third_percent": 23, "fourth": null, "fourth_percent": 0}, "nominal_atomic_percent": {"O": 67.9, "Si": 10.59, "Ta": 7.38, "Ti": 14.13}, "method": "One cell of this glass, which learned potentials quenched from the melt and DFT then relaxed. One cell's values scatter about the glass's. Springs kept the hot anions from pairing. So fast a quench leaves more disorder than a real glass has, and the composition may really crystallise or unmix. VASP then calculated the cells in r²SCAN+rVV10 at one k-point, without spin. A learned potential proposes how the ions follow a strain or a field, and directions in which it slides are pinned. That can leave one cell's modulus a fifth too high. The moduli are Voigt's averages, an upper bound. Neighbours are counted within 1.32 times the cation's usual distance to its three nearest anions, and their means are over the cations. The mean bond length averages each kind of bond's median. The formation energy is from the elements' crystals and molecules, with no correction. The electrons' responses are plain r²SCAN's. The spectrum is of independent electrons on a finer mesh, with the empty bands raised by HSE06's shift. Tauc's line is fitted where α is 30,000 to 200,000 per cm, and no gap is given where it ends well below the cells' lowest transitions. The index is at 633 nm, from ε∞ in a finite field, with that spectrum's dispersion.", "check_against_measurements": {"summary": "Against measurements on dense films and bulk glasses of oxides and oxynitrides, this method's mean error, and its root-mean-square error in a change, were: density 1% low and 5% (45 cases); Young's modulus 18% low and 21% (29 cases); index 1% high and 3% (34 cases); dielectric constant κ 3% low and 37% (76 cases); Tauc gap 13% low and 23% (31 cases, and 1 with no value). Over amorphous materials of all sorts, they were 1% high and 2% for 50 bond lengths, and 1% high and 13% for 53 coordination numbers. No formation energy or thermal conductivity was compared.", "properties": {"density": {"bar": "met", "least_change_taken_as_resolved": "12%"}, "Young's modulus": {"bar": "missed, with an error in a change of 21% (23% among films), against a bar of 11% and 64% for predicting no change", "least_change_taken_as_resolved": "26%"}, "refractive index": {"bar": "missed, with an error in a change of 4.1% among films, against a bar of 3.5% and 19% for predicting no change", "least_change_taken_as_resolved": "7%"}, "dielectric constant κ": {"bar": "missed, with an error in a change of 37% (45% among films), against a bar of 15% and 90% for predicting no change", "least_change_taken_as_resolved": "57%"}, "Tauc gap": {"bar": "missed, with an error in a change of 23%, against a bar of 9% and 39% for predicting no change", "least_change_taken_as_resolved": "26%"}, "mean bond length": {"bar": "missed, with an error in a change of 2.7% among films, against a bar of 2% and 22% for predicting no change", "least_change_taken_as_resolved": "4%"}, "mean coordination number": {"bar": "missed, with an error in a change of 13% (15% among films), against a bar of 10% and 69% for predicting no change", "least_change_taken_as_resolved": "17%"}}}, "atoms_in_the_cell": {"O": 70, "Si": 11, "Ta": 8, "Ti": 14}, "density_g_per_cm3": 4.297, "youngs_modulus_gpa": 82.644, "mean_coordination": 4.818, "mean_bond_length_angstrom": 1.831, "formation_energy_ev_per_atom": -3.089, "static_dielectric_constant": 12.528, "refractive_index": 1.973, "tauc_gap_ev": 4.518, "bulk_modulus_gpa": 42.594, "shear_modulus_gpa": 35.119, "electronic_dielectric_constant": 3.736, "hse06_gap_between_levels_at_gamma_ev": 4.441, "failures": [], "structure_from_the_learned_potential": {"cubic_cell_side_angstrom": 11.133, "positions_angstrom": {"O": [[5.292, 9.499, 2.701], [5.234, 0.278, 4.692], [7.33, 6.99, 8.894], [2.64, 1.897, 0.965], [7.808, 10.526, 2.058], [9.415, 7.951, 10.94], [9.288, 8.198, 7.536], [9.359, 1.949, 5.61], [5.365, 1.085, 1.695], [1.006, 7.759, 0.239], [3.603, 11.045, 9.344], [9.651, 1.516, 7.984], [6.732, 8.757, 7.189], [8.145, 4.32, 4.072], [3.115, 5.724, 9.984], [0.795, 1.885, 6.172], [6.274, 0.804, 9.543], [2.569, 0.073, 4.921], [5.085, 8.842, 9.08], [10.768, 9.855, 9.322], [2.673, 8.544, 9.683], [1.634, 10.659, 1.189], [6.308, 5.311, 10.916], [7.719, 0.281, 7.042], [7.092, 9.849, 4.631], [5.496, 4.892, 8.529], [10.402, 3.457, 3.424], [11.002, 7.662, 2.258], [4.913, 7.236, 1.237], [7.531, 3.102, 8.773], [4.615, 9.685, 6.551], [9.269, 5.11, 8.829], [4.208, 2.842, 9.546], [2.151, 5.866, 6.126], [5.319, 1.096, 7.049], [1.68, 9.768, 7.116], [3.868, 2.358, 3.67], [8.038, 9.594, 9.409], [2.886, 8.44, 2.156], [3.181, 7.971, 5.015], [10.929, 4.5, 6.122], [6.044, 3.473, 5.558], [9.115, 6.9, 4.293], [0.375, 8.228, 5.735], [1.747, 3.862, 4.453], [0.692, 7.422, 8.392], [9.542, 5.547, 1.671], [8.738, 2.294, 1.693], [4.438, 3.937, 0.9], [10.214, 10.512, 6.496], [9.379, 9.209, 3.642], [9.801, 0.605, 3.377], [3.292, 2.514, 6.16], [0.303, 5.997, 4.113], [6.061, 5.131, 2.872], [4.35, 9.656, 0.313], [1.243, 1.43, 3.049], [4.345, 7.121, 7.17], [9.754, 3.423, 10.697], [7.187, 1.552, 3.776], [10.19, 10.091, 1.219], [0.172, 5.585, 10.452], [4.55, 5.551, 5.087], [7.444, 7.476, 2.145], [8.933, 0.898, 10.553], [6.599, 7.117, 4.8], [0.233, 3.555, 8.605], [0.026, 1.581, 0.687], [0.939, 9.381, 3.672], [7.47, 5.33, 6.571]], "Si": [[9.363, 10.438, 2.566], [10.473, 4.414, 9.651], [1.327, 1.084, 1.463], [1.039, 5.075, 5.244], [7.904, 8.38, 8.329], [4.39, 8.716, 1.628], [9.268, 0.655, 6.605], [5.106, 8.49, 7.521], [3.888, 9.555, 9.918], [9.644, 2.058, 0.399], [3.579, 6.584, 5.814]], "Ta": [[6.287, 0.059, 2.974], [2.041, 9.459, 5.302], [7.395, 5.136, 8.365], [1.975, 1.985, 4.694], [4.593, 4.606, 10.175], [6.468, 5.202, 4.755], [11.051, 9.0, 7.594], [4.893, 2.077, 5.418]], "Ti": [[6.242, 10.522, 6.093], [4.719, 1.245, 8.849], [8.968, 2.249, 3.565], [10.705, 7.86, 4.097], [1.24, 8.994, 1.774], [10.463, 6.78, 0.648], [9.49, 9.778, 10.564], [6.335, 6.166, 1.429], [7.702, 8.116, 3.802], [9.71, 5.088, 3.428], [4.124, 2.432, 1.787], [1.716, 7.022, 9.829], [10.733, 2.91, 6.997], [7.933, 1.416, 8.982]]}}, "structure_relaxed_by_dft": {"cubic_cell_side_angstrom": 11.108, "positions_angstrom": {"O": [[5.288, 9.428, 2.676], [5.134, 0.155, 4.635], [7.365, 6.975, 8.902], [2.606, 1.922, 0.896], [7.79, 10.524, 2.08], [9.383, 7.948, 10.93], [9.269, 8.223, 7.498], [9.31, 1.963, 5.632], [5.348, 1.03, 1.621], [0.987, 7.758, 0.232], [3.623, 11.021, 9.246], [9.645, 1.491, 7.994], [6.714, 8.729, 7.179], [8.126, 4.277, 4.069], [3.113, 5.695, 9.946], [0.826, 1.939, 6.197], [6.24, 0.744, 9.439], [2.507, 0.061, 4.921], [5.087, 8.79, 9.09], [10.725, 9.844, 9.339], [2.66, 8.53, 9.638], [1.618, 10.653, 1.205], [6.334, 5.291, 10.845], [7.753, 0.197, 7.039], [7.097, 9.854, 4.599], [5.502, 4.881, 8.463], [10.344, 3.419, 3.441], [10.96, 7.628, 2.258], [4.883, 7.2, 1.179], [7.505, 3.068, 8.735], [4.594, 9.665, 6.573], [9.281, 5.034, 8.774], [4.242, 2.807, 9.494], [2.155, 5.868, 6.124], [5.435, 1.103, 6.911], [1.708, 9.704, 7.137], [3.908, 2.355, 3.579], [8.009, 9.585, 9.41], [2.86, 8.41, 2.158], [3.196, 7.961, 4.981], [10.912, 4.504, 6.165], [6.063, 3.555, 5.583], [9.043, 6.864, 4.228], [0.359, 8.196, 5.75], [1.747, 3.87, 4.46], [0.659, 7.375, 8.4], [9.494, 5.517, 1.667], [8.627, 2.275, 1.751], [4.491, 3.922, 0.874], [10.284, 10.517, 6.487], [9.35, 9.183, 3.666], [9.717, 0.63, 3.45], [3.433, 2.438, 6.038], [0.27, 5.976, 4.13], [6.102, 5.146, 2.844], [4.302, 9.653, 0.311], [1.28, 1.466, 3.054], [4.344, 7.089, 7.151], [9.688, 3.418, 10.723], [6.947, 1.614, 3.899], [10.171, 10.068, 1.268], [0.16, 5.557, 10.467], [4.543, 5.558, 5.021], [7.429, 7.499, 2.07], [8.87, 0.893, 10.57], [6.544, 7.179, 4.793], [0.28, 3.504, 8.664], [11.071, 1.582, 0.763], [0.899, 9.329, 3.67], [7.489, 5.404, 6.537]], "Si": [[9.341, 10.439, 2.614], [10.454, 4.372, 9.672], [1.315, 1.112, 1.474], [1.034, 5.069, 5.262], [7.898, 8.377, 8.315], [4.354, 8.673, 1.598], [9.278, 0.64, 6.6], [5.096, 8.454, 7.524], [3.878, 9.547, 9.877], [9.558, 2.054, 0.457], [3.581, 6.576, 5.786]], "Ta": [[6.217, 0.024, 2.953], [2.027, 9.419, 5.3], [7.402, 5.136, 8.33], [2.032, 1.998, 4.717], [4.603, 4.581, 10.117], [6.465, 5.251, 4.743], [11.048, 8.991, 7.614], [5.07, 2.059, 5.233]], "Ti": [[6.223, 10.479, 6.076], [4.726, 1.24, 8.702], [8.877, 2.303, 3.63], [10.665, 7.84, 4.108], [1.213, 8.982, 1.764], [10.425, 6.771, 0.656], [9.443, 9.779, 10.578], [6.338, 6.164, 1.382], [7.651, 8.119, 3.749], [9.675, 5.082, 3.416], [4.121, 2.399, 1.707], [1.717, 7.005, 9.81], [10.727, 2.921, 7.05], [7.912, 1.387, 8.957]]}}, "run_times": ["melt and quench on the learned potential PET-MAD-S 1.6, 5 runs (96 to 103 atoms): 7,433 to 8,847 s each on 4 vCPUs (AMD EPYC).", "r²SCAN+rVV10 relaxation in VASP, 6 runs (96 to 103 atoms): 530 to 3,626 s each on 16 vCPUs (AMD EPYC, Intel Xeon).", "r²SCAN response to a field in VASP, 4 runs (99 to 103 atoms): 1,497 to 1,653 s each on 16 vCPUs (AMD EPYC, Intel Xeon).", "r²SCAN+rVV10 force constants in VASP, 4 runs (99 to 103 atoms): 579 to 944 s each on 16 vCPUs (AMD EPYC, Intel Xeon).", "r²SCAN+rVV10 elastic constants in VASP, 5 runs (96 to 103 atoms): 806 to 1,267 s each on 16 vCPUs (AMD EPYC, Intel Xeon).", "HSE06 levels in VASP, 4 runs (99 to 103 atoms): 146 to 345 s each on 16 vCPUs (AMD EPYC, Intel Xeon).", "r²SCAN optical spectrum in VASP, 4 runs (99 to 103 atoms): 466 to 949 s each on 16 vCPUs (AMD EPYC, Intel Xeon).", "melt and quench on the learned potential PET-MAD-S 1.6 (with VASP's single points, to correct its pressure) (100 atoms): 5,406 s on 4 vCPUs (AMD EPYC).", "r²SCAN response to a field in VASP (again, by damped steps, as the Born charges had missed their sum rule) (100 atoms): 1,855 s on 16 vCPUs (Intel Xeon).", "r²SCAN+rVV10 elastic constants in VASP, with no result: 998 s on 16 vCPUs (AMD EPYC)."]}